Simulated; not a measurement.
{"formula": "(NH4)3Zr2(SO4)F9·2H2O", "space_group": "C2/m", "property": "band gap", "method": {"name": "HSE06, without phonons or spin–orbit coupling, but for the values that name the coupling", "program": "dft"}, "notes": ["HSE06's band edges were sought on its k-mesh, at points where the ground state's bands lie at or near their edges, and where its own levels pointed to a narrower gap. So a place that symmetry doesn't fix is usually taken from those bands, and is only rough.", "Coordinates of k are in the reciprocal axes of the conventional cell."], "values": {"band_gap_eV": 6.33, "gap_type": "indirect, but nearly direct", "valence_top_at": "zone-boundary point k = (1, 0, −0.5)", "conduction_bottom_at": "near k = (0, 0.48, 0.5)", "least_direct_gap_eV": 6.35, "least_direct_gap_at": "zone-boundary point k = (1, 0, −0.5)", "band_gap_with_spin_orbit_eV": 6.33}, "structure": {"cell": {"a": 12.12, "b": 10.048, "c": 11.831, "beta": 116.72}, "sites": [["N", "4g", 0, 0.1822, 0], ["N", "4i", 0.3122, 0, 0.7107], ["N", "4i", 0.3287, 0, 0.3455], ["H", "4i", 0.3678, 0, 0.6663], ["H", "4i", 0.3716, 0, 0.4423], ["H", "4i", 0.363, 0, 0.8065], ["H", "4i", 0.3952, 0, 0.3152], ["H", "8j", 0.0392, 0.2394, 0.0793], ["H", "8j", 0.0688, 0.1239, 0.9967], ["H", "8j", 0.0965, 0.3347, 0.8235], ["H", "8j", 0.1712, 0.1949, 0.8474], ["H", "8j", 0.2265, 0.4171, 0.6862], ["H", "8j", 0.2438, 0.4178, 0.3164], ["Zr", "8j", 0.0648, 0.1796, 0.387], ["S", "4i", 0.2964, 0, 0.0006], ["O", "4i", 0.1826, 0, 0.0173], ["O", "4i", 0.4061, 0, 0.1287], ["O", "8j", 0.0919, 0.2418, 0.7958], ["O", "8j", 0.1977, 0.3791, 0.0681], ["F", "4f", 0.25, 0.25, 0.5], ["F", "4i", 0.0305, 0, 0.706], ["F", "4i", 0.1734, 0, 0.4578], ["F", "8j", 0.048, 0.3733, 0.4023], ["F", "8j", 0.1004, 0.1666, 0.5829], ["F", "8j", 0.1398, 0.1868, 0.2667]], "relaxed_in": "r²SCAN+rVV10", "starting_structure": "a measured one from the Crystallography Open Database"}, "ground_state": {"method": "r²SCAN+rVV10", "program": "dft", "energy_above_hull_meV_per_atom": 0, "band_gap_eV": 5.01, "magnetic_order": "none"}, "notes_on_the_results": {"notes": ["Spin–orbit coupling doesn't change the gap in r²SCAN on this structure, and so is taken not to change HSE06's."], "on_the_method": {"known_error": "In our tests on 19 crystals other than halides to which it gave over 6 eV, HSE06 missed the measured gap, mostly an edge of absorption, by 0.65 eV on average, and was usually too narrow."}}, "run_times": {"this_property": ["HSE06 single point with band energies (74 atoms, 9 k-points, bands at 6 k-points): 27 s on 16 vCPUs (AMD EPYC).", "r²SCAN single point, 2 runs (74 atoms): 14 s (18 k-points) and 23 s (60 k-points) on 16 vCPUs (Intel Xeon).", "r²SCAN single point with band energies, 2 runs (74 atoms, 18 k-points): 25 s (bands at 58 k-points) and 41 s (bands at 41 k-points) on 16 vCPUs.", "r²SCAN+SOC single point with band energies (74 atoms, 18 k-points, with a search for the band edges over many further k-points): 33 s on 16 vCPUs (AMD EPYC).", "Together these used 43 vCPU-minutes.", "Of these, the runs added for a study of the band edges with spin–orbit coupling (methods run: r²SCAN, r²SCAN+SOC) used 36 vCPU-minutes.", "A calculation may also rest on runs that weren't added for it."]}}